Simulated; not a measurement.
{"formula": "Y2Au3Si2", "space_group": "C2/m", "property": "orbital make-up of the electronic states", "method": {"name": "r²SCAN, with Löwdin's projections of the states", "program": "our DFT code", "known_error": "In our tests on 61 crystals, our DFT code and VASP agreed within 0.05 eV on a centre and 1 point on a share nine times in ten, but another choice of orbitals often changes a share by 10 to 60% of itself, and typically moves a centre by 0.1 eV, or by 0.3 for an early metal's d and 0.7 for a metal's p."}, "notes": ["Our DFT code projects the states on free atoms' orbitals, made orthogonal by Löwdin's method, and our own script averages over energy, so counts and shares are approximate.", "A shell's centre is the mean energy of the middle 80% of its filled states, over all its element's atoms, and its marks are the means around their 10% and 90% points. Its count includes its share of the bonds, so a formally empty shell has one too.", "Energies are from the Fermi level, and states are counted down to −12 eV, or −17 for Y 4d and Si 3p. A shell may have gaps between its marks, so its centre is a mean and needn't be a level. Weight in a distant band can pull a mark far out, and the centre too.", "Densities of states are of both spins, and are converged to about 5%, except beside narrow peaks and in dips. Those at the Fermi level are averaged over about 0.1 eV, so beside a steep edge they take in its tail.", "The rest of the states lies in shells that aren't named, such as most elements' outer s, or in no orbital, as between the atoms. Most metals' empty p shells aren't projected on, so their neighbours' counts and shares take in part of that weight.", "The d shell of Y is wide enough to take in part of the neighbours' states, so its weight in the filled states and at the Fermi level can be too high.", "These states are calculated without spin–orbit coupling, which would split Au 5d."], "values": {"filled_shells": {"Y 4d": {"electrons_per_atom": 2.2, "centre_eV": -2.88, "lower_mark_eV": -7.5, "upper_mark_eV": -0.5}, "Au 5d": {"electrons_per_atom": 9.6, "centre_eV": -5.5, "lower_mark_eV": -6.9, "upper_mark_eV": -3.8}, "Si 3p": {"electrons_per_atom": 3.2, "centre_eV": -3.7, "lower_mark_eV": -7.3, "upper_mark_eV": -1.0}}, "states_at_the_fermi_level_per_eV_per_atom": 0.28, "mean_states_per_eV_per_atom_in_ranges_from_the_fermi_level": {"−1.5 to 0 eV": 0.38, "−0.3 to 0 eV": 0.26, "0 to 0.3 eV": 0.32, "0 to 1.5 eV": 0.44}, "shares_at_the_fermi_level_percent": {"Y 4d": 44, "Si 3p": 22, "Au 5d": 12, "the rest": 22}, "states_at_the_fermi_level_per_eV_per_atom_of_its_element": {"Y 4d": 0.44, "Au 5d": 0.08, "Si 3p": 0.22}}, "structure": {"cell": {"a": 10.317, "b": 4.027, "c": 7.196, "beta": 115.33}, "sites": [["Y", "4i", 0.3604, 0, 0.2241], ["Au", "2a", 0, 0, 0], ["Au", "4i", 0.1223, 0, 0.4454], ["Si", "4i", 0.353, 0, 0.8]], "relaxed_in": "r²SCAN", "starting_structure": "a calculated one from the Alexandria database"}, "ground_state": {"method": "r²SCAN", "program": "our DFT code", "energy_above_hull_meV_per_atom": 113, "magnetic_order": "none"}, "notes_on_the_results": {"notes": ["Within 1.5 eV of the Fermi level the density of states, per eV and atom and averaged over about 0.1 eV, is highest (0.58) at +1.00 eV. Within 1.5 eV of the Fermi level it is lowest (0.25) at −0.20 eV."]}, "run_times": {"this_property": ["Our DFT code, r²SCAN single point with density of states (7 atoms, 10×10×10 k-mesh, 19×19×19 k-mesh for the density of states): 2.0 min on 16 vCPUs (Intel Xeon)."]}}